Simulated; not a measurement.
{"formula": "La4Sb2AsP", "space_group": "P2/m", "property": "Bader charges", "method": {"name": "r²SCAN+rVV10, with Bader's analysis of the density", "program": "our DFT code", "known_error": "In our tests on over 100 crystals, our DFT code's and VASP's mean charges of an element differed by 0.01 e in the median, and by about 0.3 e at most, in perchlorates, where our DFT code's match a calculation with all the electrons."}, "notes": ["A Bader charge is not an oxidation state: in a salt it's usually smaller, and in an alloy it also counts how the atoms share the space.", "Our own script averages the atoms' charges, and gives any maximum of the density on a bond between two like atoms of a non-metal or metalloid to those atoms.", "Electrons between the atoms, as in an electride, count as an atom's unless the density has a maximum there.", "The values leave out spin–orbit coupling."], "values": {"mean_charges_e": {"La": 1.64, "Sb": -1.56, "As": -1.69, "P": -1.75}, "mean_basin_volumes_Å3": {"La": 23.6, "Sb": 43.1, "As": 36.6, "P": 35.1}}, "structure": {"cell": {"a": 7.717, "b": 4.454, "c": 7.777, "beta": 109.31}, "sites": [["La", "2m", 0.247, 0, 0.7335], ["La", "2n", 0.2585, 0.5, 0.2682], ["Sb", "1a", 0, 0, 0], ["Sb", "1e", 0.5, 0.5, 0], ["As", "1f", 0, 0.5, 0.5], ["P", "1g", 0.5, 0, 0.5]], "relaxed_in": "r²SCAN+rVV10", "starting_structure": "a calculated one from the Alexandria database"}, "ground_state": {"method": "r²SCAN+rVV10", "program": "our DFT code", "energy_above_hull_meV_per_atom": 24, "magnetic_order": "none"}, "run_times": {"this_property": ["Our DFT code, r²SCAN+rVV10 single point with Bader charges (8 atoms, 336 k-points): 17 s on 16 vCPUs (AMD EPYC)."]}}